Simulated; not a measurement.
{"formula": "TiPd5", "space_group": "Cmmm", "property": "plasma frequency and Fermi velocity", "method": {"name": "r²SCAN", "program": "The DFT code and BoltzTraP2 26.3.1", "known_error": "In our tests on 28 metals, its plasma frequencies missed the measured ones by 13% in the median and were mostly too high, most of all in the magnets Fe and FeSn, at 1.7 and 2.6 times the measured."}, "notes": ["BoltzTraP2 interpolated the bands from 375 irreducible k-points. The sums over the Fermi surface are at 300 K, without spin–orbit coupling. The plasma frequency is Drude's, unscreened. All electrons are taken to have one mean free path λ, which isn't calculated. Correlations that make electrons heavier are left out."], "values": {"plasma_frequency_eV": 4.05, "rms_fermi_velocity_1e5_m_per_s": 4.5, "resistivity_times_mean_free_path_1e-16_ohm_m2": 15.1, "lowest_plasma_frequency_eV": 3.69, "highest_plasma_frequency_eV": 4.26, "resistivity_times_mean_free_path_along_best_axis_1e-16_ohm_m2": 14.0, "resistivity_times_mean_free_path_along_worst_axis_1e-16_ohm_m2": 17.2}, "structure": {"cell": {"a": 3.915, "b": 11.542, "c": 3.942}, "sites": [["Ti", "2a", 0, 0, 0], ["Pd", "2c", 0.5, 0, 0.5], ["Pd", "4i", 0, 0.3392, 0], ["Pd", "4j", 0, 0.1639, 0.5]], "relaxed_in": "r²SCAN", "starting_structure": "a calculated one, made by putting other elements into a structure from the Materials Project or the Crystallography Open Database and relaxing it with the learned potential PET-OMat"}, "ground_state": {"method": "r²SCAN", "program": "dft", "energy_above_hull_meV_per_atom": 0, "magnetic_order": "none"}, "notes_on_the_results": {"notes": ["The plasma frequency is 4.26 eV along c, 4.19 along a and 3.69 along b, with a root mean square of 4.05.", "The resistivity times λ is 14.0 × 10⁻¹⁶ Ω m² along a, 14.4 along c and 17.2 along b, with a harmonic mean of 15.1."]}, "run_times": {"this_property": ["r²SCAN single point with band energies, 2 runs (6 atoms, 480 k-points): 12 s (bands at 149 k-points) and 16 s (bands at 320 k-points) on 4 vCPUs (AMD EPYC).", "r²SCAN single point with band energies (6 atoms, 480 k-points, bands at 375 k-points): 10 s on 16 vCPUs (AMD EPYC).", "BoltzTraP2, band interpolation and Boltzmann transport, 2 runs (6 atoms, 6 bands): 6 s (149 irreducible k-points) and 6 s (375 irreducible k-points) on 4 vCPUs (AMD EPYC).", "Together these used 5.3 vCPU-minutes."]}}